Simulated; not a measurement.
{"material": "amorphous B₀.₈Hf₀.₂O₁.₆ on GaN", "family": "amorphous insulators on GaN and silicon carbide", "design": {"channel": "GaN", "host": "B", "guest": "Hf", "share": 0.2, "nitrogen": 0}, "what": "one periodic stack of amorphous B₀.₈Hf₀.₂O₁.₆ and GaN(0001), with two interfaces", "formula": "Ga120Hf10B40H18N120O89", "method": "Quenched from the melt with the learned potential PET-MAD, and partly relaxed in r²SCAN with the channel's inner planes held. The barriers use this stack's line-up, HSE06 edges for the channel, and dielectric-dependent PBE0 edges for the vibrating glass. The channel is two mirrored halves, whose backs are capped with hydrogen and face each other across a gap.", "check_against_measurements": {"summary": "Barriers for holes were compared with 18 photoemission values from three groups, mostly of simple oxides on GaN. A change of insulator within one group's values was 0.63 eV off, against 1.03 eV for predicting no change, but among the metal oxides alone it was hardly better than predicting no change. Barriers for electrons failed the same check (1.6 eV off, no better than no change), and oxynitrides, the interface's own dipole and the other properties are unchecked.", "properties": {"barrier for holes": {"bar": "missed, with an error in a change of 0.63 eV, where 0.5 was allowed and predicting no change gives 1.03", "least_change_taken_as_resolved": "0.65 eV"}}, "failed": {"barrier for electrons": "an error in a change of 1.63 eV, against a bar of 0.50 and 1.60 for predicting no change"}}, "known_limit": "Against 12 measured cases on GaN and SiC, ten of this method's conduction edges were within about 0.8 eV, as often high as low. MgO's was about 3 eV too low, and that of an oxide of Al and Ti 1.5 eV too high. So a change in the barrier for electrons between insulators was no better than predicting none.", "caveats": ["By our own rule, a cell is partly crystallised if its cations' strongest Bragg peak is over half a perfect crystal's. Glassy ones have 0.15 to 0.4 of it, and some lie between.", "The hybrid's gaps of these glasses can miss those of real films by about 2 eV either way. Silica's is 9.9 eV against a measured 8.9 (Afanas'ev and Stesmans, 2000), and MgO's barriers on GaN are 2.3 eV for holes and 0.1 for electrons, against a measured 1.2 and 2.8 (Supardan and colleagues, 2019)."], "quench_ps": 14.1, "partly_crystallised": false, "strongest_bragg_peak_of_the_cations": 0.146, "barriers_ev": {"electrons": 3.43, "holes": 2.452}, "r2scan_gap_at_one_k_point_ev": 1.982, "largest_force_left_ev_angstrom": 0.067, "structure_from_learned_potential": {"lattice_angstrom": [[9.567, 5.524, 0.0], [-9.567, 5.524, 0.0], [0.0, 0.0, 48.532]], "sites_fractional": [["Ga", 0.9975, 0.4954, 0.5776], ["Ga", 0.1768, 0.8321, 0.5831], ["Ga", 0.0055, 0.9929, 0.5756], ["Ga", 0.156, 0.3146, 0.5784], ["Ga", 0.3313, 0.6565, 0.5785], ["Ga", 0.3364, 0.1619, 0.5777], ["Ga", 0.4923, 0.4904, 0.5756], ["Ga", 0.661, 0.8384, 0.5768], ["Ga", 0.4894, 0.9755, 0.5817], ["Ga", 0.6661, 0.3291, 0.5765], ["Ga", 0.8304, 0.6597, 0.5778], ["Ga", 0.8281, 0.1598, 0.5734], ["N", 0.1665, 0.6627, 0.5665], ["N", 0.3342, 0.9957, 0.5653], ["N", 0.169, 0.1595, 0.5638], ["N", 0.3207, 0.4847, 0.5647], ["N", 0.4911, 0.8202, 0.5629], ["N", 0.5004, 0.3294, 0.5637], ["N", 0.6622, 0.6667, 0.5665], ["N", 0.837, 0.997, 0.5648], ["N", 0.6578, 0.155, 0.5666], ["N", 0.8325, 0.4961, 0.564], ["N", 0.9966, 0.8235, 0.5647], ["N", 0.9956, 0.3263, 0.5646], ["Ga", 0.1675, 0.668, 0.5258], ["Ga", 0.3327, 0.9984, 0.5256], ["Ga", 0.168, 0.1665, 0.5241], ["Ga", 0.3311, 0.4987, 0.5246], ["Ga", 0.4981, 0.8322, 0.524], ["Ga", 0.4993, 0.3321, 0.524], ["Ga", 0.6666, 0.6672, 0.525], ["Ga", 0.8342, 0.9988, 0.5238], ["Ga", 0.6633, 0.1642, 0.5248], ["Ga", 0.8339, 0.5001, 0.5242], ["Ga", 0.0005, 0.8313, 0.5249], ["Ga", 0.0009, 0.3339, 0.5241], ["N", 0.0, 0.5, 0.5114], ["N", 0.1667, 0.8333, 0.5114], ["N", 0.0, 0.0, 0.5114], ["N", 0.1667, 0.3333, 0.5114], ["N", 0.3333, 0.6667, 0.5114], ["N", 0.3333, 0.1667, 0.5114], ["N", 0.5, 0.5, 0.5114], ["N", 0.6667, 0.8333, 0.5114], ["N", 0.5, 0.0, 0.5114], ["N", 0.6667, 0.3333, 0.5114], ["N", 0.8333, 0.6667, 0.5114], ["N", 0.8333, 0.1667, 0.5114], ["Ga", 0.0, 0.5, 0.4711], ["Ga", 0.1667, 0.8333, 0.4711], ["Ga", 0.0, 0.0, 0.4711], ["Ga", 0.1667, 0.3333, 0.4711], ["Ga", 0.3333, 0.6667, 0.4711], ["Ga", 0.3333, 0.1667, 0.4711], ["Ga", 0.5, 0.5, 0.4711], ["Ga", 0.6667, 0.8333, 0.4711], ["Ga", 0.5, 0.0, 0.4711], ["Ga", 0.6667, 0.3333, 0.4711], ["Ga", 0.8333, 0.6667, 0.4711], ["Ga", 0.8333, 0.1667, 0.4711], ["N", 0.1667, 0.6667, 0.4579], ["N", 0.3333, 1.0, 0.4579], ["N", 0.1667, 0.1667, 0.4579], ["N", 0.3333, 0.5, 0.4579], ["N", 0.5, 0.8333, 0.4579], ["N", 0.5, 0.3333, 0.4579], ["N", 0.6667, 0.6667, 0.4579], ["N", 0.8333, 1.0, 0.4579], ["N", 0.6667, 0.1667, 0.4579], ["N", 0.8333, 0.5, 0.4579], ["N", 0.0, 0.8333, 0.4579], ["N", 1.0, 0.3333, 0.4579], ["Ga", 0.1667, 0.6667, 0.4176], ["Ga", 0.3333, 1.0, 0.4176], ["Ga", 0.1667, 0.1667, 0.4176], ["Ga", 0.3333, 0.5, 0.4176], ["Ga", 0.5, 0.8333, 0.4176], ["Ga", 0.5, 0.3333, 0.4176], ["Ga", 0.6667, 0.6667, 0.4176], ["Ga", 0.8333, 1.0, 0.4176], ["Ga", 0.6667, 0.1667, 0.4176], ["Ga", 0.8333, 0.5, 0.4176], ["Ga", 0.0, 0.8333, 0.4176], ["Ga", 1.0, 0.3333, 0.4176], ["N", 0.0, 0.5, 0.4044], ["N", 0.1667, 0.8333, 0.4044], ["N", 0.0, 0.0, 0.4044], ["N", 0.1667, 0.3333, 0.4044], ["N", 0.3333, 0.6667, 0.4044], ["N", 0.3333, 0.1667, 0.4044], ["N", 0.5, 0.5, 0.4044], ["N", 0.6667, 0.8333, 0.4044], ["N", 0.5, 0.0, 0.4044], ["N", 0.6667, 0.3333, 0.4044], ["N", 0.8333, 0.6667, 0.4044], ["N", 0.8333, 0.1667, 0.4044], ["Ga", 0.0, 0.5, 0.3641], ["Ga", 0.1667, 0.8333, 0.3641], ["Ga", 0.0, 0.0, 0.3641], ["Ga", 0.1667, 0.3333, 0.3641], ["Ga", 0.3333, 0.6667, 0.3641], ["Ga", 0.3333, 0.1667, 0.3641], ["Ga", 0.5, 0.5, 0.3641], ["Ga", 0.6667, 0.8333, 0.3641], ["Ga", 0.5, 0.0, 0.3641], ["Ga", 0.6667, 0.3333, 0.3641], ["Ga", 0.8333, 0.6667, 0.3641], ["Ga", 0.8333, 0.1667, 0.3641], ["N", 0.1667, 0.6667, 0.3509], ["N", 0.3333, 1.0, 0.3509], ["N", 0.1667, 0.1667, 0.3509], ["N", 0.3333, 0.5, 0.3509], ["N", 0.5, 0.8333, 0.3509], ["N", 0.5, 0.3333, 0.3509], ["N", 0.6667, 0.6667, 0.3509], ["N", 0.8333, 1.0, 0.3509], ["N", 0.6667, 0.1667, 0.3509], ["N", 0.8333, 0.5, 0.3509], ["N", 0.0, 0.8333, 0.3509], ["N", 1.0, 0.3333, 0.3509], ["H", 0.3333, 1.0, 0.3299], ["H", 0.1667, 0.1667, 0.3299], ["H", 0.3333, 0.5, 0.3299], ["H", 0.5, 0.8333, 0.3299], ["H", 0.6667, 0.6667, 0.3299], ["H", 0.6667, 0.1667, 0.3299], ["H", 0.8333, 0.5, 0.3299], ["H", 0.0, 0.8333, 0.3299], ["H", 1.0, 0.3333, 0.3299], ["Ga", 0.9961, 0.4994, 0.0006], ["Ga", 0.1642, 0.8322, 0.0011], ["Ga", 0.9989, 0.0048, 0.9994], ["Ga", 0.167, 0.3353, 0.9986], ["Ga", 0.3253, 0.6712, 0.9968], ["Ga", 0.3306, 0.1662, 0.002], ["Ga", 0.4977, 0.5048, 0.9991], ["Ga", 0.6671, 0.8367, 0.9996], ["Ga", 0.497, 0.0079, 0.9979], ["Ga", 0.6694, 0.337, 0.9986], ["Ga", 0.8319, 0.6678, 0.0071], ["Ga", 0.8271, 0.1627, 0.0], ["N", 0.1617, 0.6646, 0.014], ["N", 0.3292, 0.9987, 0.0142], ["N", 0.1654, 0.1689, 0.0138], ["N", 0.3315, 0.5069, 0.0117], ["N", 0.4976, 0.8371, 0.0102], ["N", 0.5003, 0.3371, 0.0117], ["N", 0.6652, 0.6691, 0.0143], ["N", 0.8321, 0.9975, 0.0142], ["N", 0.6627, 0.169, 0.0132], ["N", 0.8312, 0.5016, 0.0147], ["N", 0.9987, 0.8371, 0.013], ["N", 0.9978, 0.3309, 0.0124], ["Ga", 0.1666, 0.6659, 0.0535], ["Ga", 0.3337, 0.9998, 0.0538], ["Ga", 0.1663, 0.1673, 0.0535], ["Ga", 0.3326, 0.5013, 0.0524], ["Ga", 0.4991, 0.834, 0.052], ["Ga", 0.501, 0.3344, 0.0527], ["Ga", 0.6649, 0.6671, 0.0544], ["Ga", 0.8333, 0.9995, 0.0536], ["Ga", 0.6659, 0.1665, 0.053], ["Ga", 0.8331, 0.4984, 0.0546], ["Ga", 0.0018, 0.8359, 0.054], ["Ga", 0.9999, 0.3322, 0.0528], ["N", 0.0, 0.5, 0.0667], ["N", 0.1667, 0.8333, 0.0667], ["N", 0.0, 0.0, 0.0667], ["N", 0.1667, 0.3333, 0.0667], ["N", 0.3333, 0.6667, 0.0667], ["N", 0.3333, 0.1667, 0.0667], ["N", 0.5, 0.5, 0.0667], ["N", 0.6667, 0.8333, 0.0667], ["N", 0.5, 0.0, 0.0667], ["N", 0.6667, 0.3333, 0.0667], ["N", 0.8333, 0.6667, 0.0667], ["N", 0.8333, 0.1667, 0.0667], ["Ga", 0.0, 0.5, 0.107], ["Ga", 0.1667, 0.8333, 0.107], ["Ga", 0.0, 0.0, 0.107], ["Ga", 0.1667, 0.3333, 0.107], ["Ga", 0.3333, 0.6667, 0.107], ["Ga", 0.3333, 0.1667, 0.107], ["Ga", 0.5, 0.5, 0.107], ["Ga", 0.6667, 0.8333, 0.107], ["Ga", 0.5, 0.0, 0.107], ["Ga", 0.6667, 0.3333, 0.107], ["Ga", 0.8333, 0.6667, 0.107], ["Ga", 0.8333, 0.1667, 0.107], ["N", 0.1667, 0.6667, 0.1202], ["N", 0.3333, 1.0, 0.1202], ["N", 0.1667, 0.1667, 0.1202], ["N", 0.3333, 0.5, 0.1202], ["N", 0.5, 0.8333, 0.1202], ["N", 0.5, 0.3333, 0.1202], ["N", 0.6667, 0.6667, 0.1202], ["N", 0.8333, 1.0, 0.1202], ["N", 0.6667, 0.1667, 0.1202], ["N", 0.8333, 0.5, 0.1202], ["N", 0.0, 0.8333, 0.1202], ["N", 1.0, 0.3333, 0.1202], ["Ga", 0.1667, 0.6667, 0.1605], ["Ga", 0.3333, 1.0, 0.1605], ["Ga", 0.1667, 0.1667, 0.1605], ["Ga", 0.3333, 0.5, 0.1605], ["Ga", 0.5, 0.8333, 0.1605], ["Ga", 0.5, 0.3333, 0.1605], ["Ga", 0.6667, 0.6667, 0.1605], ["Ga", 0.8333, 1.0, 0.1605], ["Ga", 0.6667, 0.1667, 0.1605], ["Ga", 0.8333, 0.5, 0.1605], ["Ga", 0.0, 0.8333, 0.1605], ["Ga", 1.0, 0.3333, 0.1605], ["N", 0.0, 0.5, 0.1737], ["N", 0.1667, 0.8333, 0.1737], ["N", 0.0, 0.0, 0.1737], ["N", 0.1667, 0.3333, 0.1737], ["N", 0.3333, 0.6667, 0.1737], ["N", 0.3333, 0.1667, 0.1737], ["N", 0.5, 0.5, 0.1737], ["N", 0.6667, 0.8333, 0.1737], ["N", 0.5, 0.0, 0.1737], ["N", 0.6667, 0.3333, 0.1737], ["N", 0.8333, 0.6667, 0.1737], ["N", 0.8333, 0.1667, 0.1737], ["Ga", 0.0, 0.5, 0.2141], ["Ga", 0.1667, 0.8333, 0.2141], ["Ga", 0.0, 0.0, 0.2141], ["Ga", 0.1667, 0.3333, 0.2141], ["Ga", 0.3333, 0.6667, 0.2141], ["Ga", 0.3333, 0.1667, 0.2141], ["Ga", 0.5, 0.5, 0.2141], ["Ga", 0.6667, 0.8333, 0.2141], ["Ga", 0.5, 0.0, 0.2141], ["Ga", 0.6667, 0.3333, 0.2141], ["Ga", 0.8333, 0.6667, 0.2141], ["Ga", 0.8333, 0.1667, 0.2141], ["N", 0.1667, 0.6667, 0.2273], ["N", 0.3333, 1.0, 0.2273], ["N", 0.1667, 0.1667, 0.2273], ["N", 0.3333, 0.5, 0.2273], ["N", 0.5, 0.8333, 0.2273], ["N", 0.5, 0.3333, 0.2273], ["N", 0.6667, 0.6667, 0.2273], ["N", 0.8333, 1.0, 0.2273], ["N", 0.6667, 0.1667, 0.2273], ["N", 0.8333, 0.5, 0.2273], ["N", 0.0, 0.8333, 0.2273], ["N", 1.0, 0.3333, 0.2273], ["H", 0.3333, 1.0, 0.2483], ["H", 0.1667, 0.1667, 0.2483], ["H", 0.3333, 0.5, 0.2483], ["H", 0.5, 0.8333, 0.2483], ["H", 0.6667, 0.6667, 0.2483], ["H", 0.6667, 0.1667, 0.2483], ["H", 0.8333, 0.5, 0.2483], ["H", 0.0, 0.8333, 0.2483], ["H", 1.0, 0.3333, 0.2483], ["O", 0.3891, 0.9413, 0.8465], ["Hf", 0.1677, 0.7604, 0.7602], ["O", 0.5264, 0.0701, 0.8969], ["O", 0.1485, 0.8108, 0.9637], ["O", 0.1983, 0.3281, 0.9617], ["O", 0.6843, 0.8334, 0.6424], ["O", 0.8676, 0.8653, 0.9154], ["B", 0.6947, 0.4721, 0.6246], ["O", 0.7338, 0.6473, 0.6938], ["O", 0.1553, 0.2862, 0.8127], ["Hf", 0.9872, 0.3359, 0.905], ["B", 0.0575, 0.7067, 0.9043], ["B", 0.4192, 0.095, 0.8993], ["O", 0.8553, 0.371, 0.924], ["O", 0.0154, 0.4175, 0.7145], ["O", 0.3855, 0.6403, 0.6147], ["B", 0.8398, 0.6654, 0.7106], ["O", 0.784, 0.0991, 0.9655], ["O", 0.2626, 0.2301, 0.8506], ["O", 0.0745, 0.2729, 0.8577], ["Hf", 0.822, 0.3658, 0.7196], ["B", 0.8209, 0.2327, 0.6674], ["B", 0.9889, 0.4221, 0.6379], ["B", 0.1321, 0.5455, 0.7171], ["O", 0.6389, 0.9472, 0.6066], ["O", 0.5726, 0.7501, 0.769], ["O", 0.9403, 0.6971, 0.9123], ["B", 0.1796, 0.6158, 0.6678], ["O", 0.8826, 0.9533, 0.6926], ["B", 0.0057, 0.3447, 0.8505], ["O", 0.0881, 0.8235, 0.6156], ["O", 0.3493, 0.8627, 0.6093], ["O", 0.2439, 0.8882, 0.7288], ["O", 0.7732, 0.6098, 0.6155], ["O", 0.2081, 0.631, 0.6956], ["O", 0.1686, 0.5961, 0.7436], ["B", 0.2015, 0.7399, 0.9509], ["B", 0.56, 0.4436, 0.7896], ["B", 0.2941, 0.205, 0.8772], ["O", 0.5346, 0.556, 0.9631], ["B", 0.7168, 0.8219, 0.7672], ["B", 0.0247, 0.8792, 0.6289], ["B", 0.854, 0.7442, 0.9226], ["O", 0.7125, 0.3544, 0.9622], ["O", 0.4567, 0.8281, 0.8997], ["O", 0.8411, 0.1649, 0.8179], ["Hf", 0.9475, 0.1214, 0.7915], ["B", 0.2395, 0.0554, 0.6857], ["O", 0.09, 0.6883, 0.8773], ["B", 0.4668, 0.9143, 0.7882], ["B", 0.3618, 0.0049, 0.721], ["O", 0.6884, 0.0009, 0.9099], ["B", 0.9849, 0.9235, 0.701], ["O", 0.0051, 0.0207, 0.9615], ["O", 0.474, 0.8495, 0.8123], ["O", 0.4887, 0.0506, 0.7332], ["O", 0.6289, 0.4748, 0.6493], ["O", 0.3865, 0.3011, 0.6552], ["B", 0.8722, 0.7159, 0.7738], ["B", 0.6529, 0.6675, 0.9543], ["B", 0.0401, 0.1261, 0.6286], ["O", 0.9536, 0.7989, 0.7134], ["O", 0.9408, 0.8206, 0.651], ["O", 0.2911, 0.7, 0.8453], ["O", 0.0176, 0.8187, 0.7746], ["O", 0.7782, 0.7411, 0.7619], ["B", 0.7732, 0.5504, 0.8128], ["O", 0.1811, 0.4923, 0.8998], ["B", 0.4954, 0.0689, 0.8371], ["O", 0.6334, 0.5049, 0.814], ["O", 0.9893, 0.1705, 0.9206], ["O", 0.8813, 0.2852, 0.6422], ["B", 0.6046, 0.8864, 0.6327], ["O", 0.7064, 0.2743, 0.8066], ["B", 0.5584, 0.9672, 0.9028], ["O", 0.8435, 0.5559, 0.7232], ["O", 0.3405, 0.1579, 0.6147], ["B", 0.3768, 0.0733, 0.9503], ["B", 0.9006, 0.0599, 0.675], ["B", 0.5707, 0.245, 0.8034], ["O", 0.7492, 0.6488, 0.9398], ["O", 0.4928, 0.8729, 0.6472], ["O", 0.0254, 0.2934, 0.7693], ["O", 0.5368, 0.313, 0.7838], ["O", 0.4597, 0.0313, 0.9616], ["O", 0.3885, 0.1555, 0.8777], ["B", 0.0502, 0.8931, 0.8024], ["B", 0.3606, 0.8176, 0.6355], ["O", 0.4669, 0.5543, 0.6539], ["Hf", 0.2737, 0.6841, 0.8881], ["O", 0.813, 0.1126, 0.6782], ["O", 0.5157, 0.5086, 0.7725], ["O", 0.3373, 0.8756, 0.7791], ["O", 0.7177, 0.2135, 0.7462], ["B", 0.387, 0.8285, 0.8342], ["O", 0.9682, 0.485, 0.9638], ["O", 0.285, 0.6923, 0.9601], ["O", 0.3372, 0.0588, 0.9227], ["O", 0.0897, 0.8325, 0.8215], ["O", 0.9076, 0.333, 0.8685], ["O", 0.3587, 0.0819, 0.699], ["O", 0.1068, 0.6193, 0.7945], ["O", 0.4523, 0.4615, 0.6135], ["O", 0.8532, 0.5619, 0.8345], ["O", 0.7633, 0.2948, 0.6825], ["B", 0.3272, 0.1748, 0.6415], ["O", 0.0924, 0.2442, 0.6139], ["O", 0.3144, 0.1412, 0.9637], ["O", 0.6303, 0.1004, 0.8413], ["O", 0.5821, 0.0229, 0.7762], ["O", 0.0194, 0.9992, 0.6155], ["O", 0.6707, 0.3533, 0.6137], ["O", 0.4642, 0.1429, 0.8186], ["O", 0.6884, 0.8058, 0.9615], ["B", 0.1689, 0.2635, 0.8403], ["Hf", 0.1493, 0.457, 0.7914], ["B", 0.7292, 0.1816, 0.8222], ["O", 0.0262, 0.9985, 0.8041], ["B", 0.4818, 0.4319, 0.647], ["B", 0.5943, 0.0951, 0.7516], ["Hf", 0.1653, 0.1741, 0.9389], ["O", 0.0029, 0.1131, 0.6554], ["O", 0.7973, 0.9609, 0.7707], ["B", 0.4274, 0.5603, 0.6268], ["Hf", 0.8187, 0.9963, 0.9369], ["O", 0.0564, 0.4477, 0.8307], ["O", 0.0049, 0.49, 0.6143], ["O", 0.2397, 0.0599, 0.6573], ["Hf", 0.0569, 0.6453, 0.8335], ["O", 0.0773, 0.4857, 0.6597], ["O", 0.2429, 0.227, 0.9005], ["O", 0.121, 0.0247, 0.6997], ["O", 0.3481, 0.5707, 0.783], ["B", 0.8413, 0.403, 0.9508], ["O", 0.1706, 0.7253, 0.9211], ["B", 0.48, 0.6112, 0.7752], ["O", 0.2452, 0.7263, 0.6501], ["O", 0.8369, 0.5936, 0.7867], ["Hf", 0.7382, 0.7, 0.6555]]}, "structure_after_r2scan": {"lattice_angstrom": [[9.567, 5.524, 0.0], [-9.567, 5.524, 0.0], [0.0, 0.0, 48.532]], "sites_fractional": [["Ga", 0.001, 0.4986, 0.5782], ["Ga", 0.1778, 0.8351, 0.5834], ["Ga", 0.007, 0.9961, 0.576], ["Ga", 0.1583, 0.3185, 0.5785], ["Ga", 0.3339, 0.6601, 0.5791], ["Ga", 0.3377, 0.1645, 0.5777], ["Ga", 0.494, 0.4929, 0.5757], ["Ga", 0.6632, 0.8414, 0.5768], ["Ga", 0.4909, 0.979, 0.5816], ["Ga", 0.6677, 0.3321, 0.5768], ["Ga", 0.8321, 0.6624, 0.5779], ["Ga", 0.8285, 0.1609, 0.5742], ["N", 0.1694, 0.6665, 0.5665], ["N", 0.3347, 0.998, 0.5653], ["N", 0.1702, 0.1621, 0.5639], ["N", 0.3231, 0.4881, 0.565], ["N", 0.4933, 0.8233, 0.563], ["N", 0.5023, 0.3322, 0.5638], ["N", 0.6637, 0.6688, 0.5664], ["N", 0.839, 0.9995, 0.5647], ["N", 0.6592, 0.158, 0.5667], ["N", 0.8355, 0.4989, 0.5643], ["N", 0.9981, 0.8266, 0.565], ["N", 0.9962, 0.3281, 0.565], ["Ga", 0.168, 0.6687, 0.5259], ["Ga", 0.3326, 0.9987, 0.5256], ["Ga", 0.1681, 0.1667, 0.5242], ["Ga", 0.3312, 0.499, 0.5248], ["Ga", 0.4981, 0.8323, 0.524], ["Ga", 0.4996, 0.3325, 0.5241], ["Ga", 0.6668, 0.6675, 0.525], ["Ga", 0.8345, 0.9993, 0.5239], ["Ga", 0.6634, 0.1646, 0.5249], ["Ga", 0.8344, 0.5005, 0.5244], ["Ga", 0.0006, 0.8318, 0.5251], ["Ga", 0.0007, 0.334, 0.5244], ["N", 0.0, 0.5, 0.5114], ["N", 0.1667, 0.8333, 0.5114], ["N", 0.0, 0.0, 0.5114], ["N", 0.1667, 0.3333, 0.5114], ["N", 0.3333, 0.6667, 0.5114], ["N", 0.3333, 0.1667, 0.5114], ["N", 0.5, 0.5, 0.5114], ["N", 0.6667, 0.8333, 0.5114], ["N", 0.5, 0.0, 0.5114], ["N", 0.6667, 0.3333, 0.5114], ["N", 0.8333, 0.6667, 0.5114], ["N", 0.8333, 0.1667, 0.5114], ["Ga", 0.0, 0.5, 0.4711], ["Ga", 0.1667, 0.8333, 0.4711], ["Ga", 0.0, 0.0, 0.4711], ["Ga", 0.1667, 0.3333, 0.4711], ["Ga", 0.3333, 0.6667, 0.4711], ["Ga", 0.3333, 0.1667, 0.4711], ["Ga", 0.5, 0.5, 0.4711], ["Ga", 0.6667, 0.8333, 0.4711], ["Ga", 0.5, 0.0, 0.4711], ["Ga", 0.6667, 0.3333, 0.4711], ["Ga", 0.8333, 0.6667, 0.4711], ["Ga", 0.8333, 0.1667, 0.4711], ["N", 0.1667, 0.6667, 0.4579], ["N", 0.3333, 1.0, 0.4579], ["N", 0.1667, 0.1667, 0.4579], ["N", 0.3333, 0.5, 0.4579], ["N", 0.5, 0.8333, 0.4579], ["N", 0.5, 0.3333, 0.4579], ["N", 0.6667, 0.6667, 0.4579], ["N", 0.8333, 1.0, 0.4579], ["N", 0.6667, 0.1667, 0.4579], ["N", 0.8333, 0.5, 0.4579], ["N", 0.0, 0.8333, 0.4579], ["N", 1.0, 0.3333, 0.4579], ["Ga", 0.1667, 0.6667, 0.4176], ["Ga", 0.3333, 1.0, 0.4176], ["Ga", 0.1667, 0.1667, 0.4176], ["Ga", 0.3333, 0.5, 0.4176], ["Ga", 0.5, 0.8333, 0.4176], ["Ga", 0.5, 0.3333, 0.4176], ["Ga", 0.6667, 0.6667, 0.4176], ["Ga", 0.8333, 1.0, 0.4176], ["Ga", 0.6667, 0.1667, 0.4176], ["Ga", 0.8333, 0.5, 0.4176], ["Ga", 0.0, 0.8333, 0.4176], ["Ga", 1.0, 0.3333, 0.4176], ["N", 0.0, 0.5, 0.4044], ["N", 0.1667, 0.8333, 0.4044], ["N", 0.0, 0.0, 0.4044], ["N", 0.1667, 0.3333, 0.4044], ["N", 0.3333, 0.6667, 0.4044], ["N", 0.3333, 0.1667, 0.4044], ["N", 0.5, 0.5, 0.4044], ["N", 0.6667, 0.8333, 0.4044], ["N", 0.5, 0.0, 0.4044], ["N", 0.6667, 0.3333, 0.4044], ["N", 0.8333, 0.6667, 0.4044], ["N", 0.8333, 0.1667, 0.4044], ["Ga", 0.0, 0.5, 0.3641], ["Ga", 0.1667, 0.8333, 0.3641], ["Ga", 0.0, 0.0, 0.3641], ["Ga", 0.1667, 0.3333, 0.3641], ["Ga", 0.3333, 0.6667, 0.3641], ["Ga", 0.3333, 0.1667, 0.3641], ["Ga", 0.5, 0.5, 0.3641], ["Ga", 0.6667, 0.8333, 0.3641], ["Ga", 0.5, 0.0, 0.3641], ["Ga", 0.6667, 0.3333, 0.3641], ["Ga", 0.8333, 0.6667, 0.3641], ["Ga", 0.8333, 0.1667, 0.3641], ["N", 0.1667, 0.6667, 0.3509], ["N", 0.3333, 1.0, 0.3509], ["N", 0.1667, 0.1667, 0.3509], ["N", 0.3333, 0.5, 0.3509], ["N", 0.5, 0.8333, 0.3509], ["N", 0.5, 0.3333, 0.3509], ["N", 0.6667, 0.6667, 0.3509], ["N", 0.8333, 1.0, 0.3509], ["N", 0.6667, 0.1667, 0.3509], ["N", 0.8333, 0.5, 0.3509], ["N", 0.0, 0.8333, 0.3509], ["N", 1.0, 0.3333, 0.3509], ["H", 0.3333, 1.0, 0.3299], ["H", 0.1667, 0.1667, 0.3299], ["H", 0.3333, 0.5, 0.3299], ["H", 0.5, 0.8333, 0.3299], ["H", 0.6667, 0.6667, 0.3299], ["H", 0.6667, 0.1667, 0.3299], ["H", 0.8333, 0.5, 0.3299], ["H", 0.0, 0.8333, 0.3299], ["H", 1.0, 0.3333, 0.3299], ["Ga", 0.001, 0.504, 0.0014], ["Ga", 0.1681, 0.8352, 0.0022], ["Ga", 0.0038, 0.0066, 0.9993], ["Ga", 0.1705, 0.3382, 0.999], ["Ga", 0.3303, 0.6742, 0.9981], ["Ga", 0.3353, 0.1687, 0.0025], ["Ga", 0.503, 0.507, 0.9994], ["Ga", 0.6701, 0.8404, 0.0013], ["Ga", 0.4998, 0.0099, 0.9986], ["Ga", 0.6773, 0.3396, 0.9978], ["Ga", 0.8365, 0.6704, 0.0012], ["Ga", 0.8323, 0.1654, 0.9999], ["N", 0.1666, 0.668, 0.0147], ["N", 0.3336, 0.0021, 0.0147], ["N", 0.1696, 0.1717, 0.0137], ["N", 0.3365, 0.5089, 0.0118], ["N", 0.501, 0.8406, 0.0112], ["N", 0.5064, 0.3394, 0.0113], ["N", 0.6707, 0.6719, 0.014], ["N", 0.8373, 0.0013, 0.0142], ["N", 0.6675, 0.1706, 0.013], ["N", 0.8343, 0.5061, 0.0141], ["N", 0.0007, 0.8379, 0.0127], ["N", 0.0016, 0.3342, 0.0125], ["Ga", 0.1668, 0.6664, 0.054], ["Ga", 0.3339, 0.0001, 0.0541], ["Ga", 0.1664, 0.1673, 0.0535], ["Ga", 0.3335, 0.5015, 0.0526], ["Ga", 0.4995, 0.8345, 0.0525], ["Ga", 0.5022, 0.335, 0.0526], ["Ga", 0.6674, 0.6673, 0.0538], ["Ga", 0.8342, 0.0003, 0.0537], ["Ga", 0.6665, 0.1671, 0.0529], ["Ga", 0.833, 0.5005, 0.0538], ["Ga", 0.9997, 0.8341, 0.0534], ["Ga", 0.0003, 0.3328, 0.0529], ["N", 0.0, 0.5, 0.0667], ["N", 0.1667, 0.8333, 0.0667], ["N", 0.0, 0.0, 0.0667], ["N", 0.1667, 0.3333, 0.0667], ["N", 0.3333, 0.6667, 0.0667], ["N", 0.3333, 0.1667, 0.0667], ["N", 0.5, 0.5, 0.0667], ["N", 0.6667, 0.8333, 0.0667], ["N", 0.5, 0.0, 0.0667], ["N", 0.6667, 0.3333, 0.0667], ["N", 0.8333, 0.6667, 0.0667], ["N", 0.8333, 0.1667, 0.0667], ["Ga", 0.0, 0.5, 0.107], ["Ga", 0.1667, 0.8333, 0.107], ["Ga", 0.0, 0.0, 0.107], ["Ga", 0.1667, 0.3333, 0.107], ["Ga", 0.3333, 0.6667, 0.107], ["Ga", 0.3333, 0.1667, 0.107], ["Ga", 0.5, 0.5, 0.107], ["Ga", 0.6667, 0.8333, 0.107], ["Ga", 0.5, 0.0, 0.107], ["Ga", 0.6667, 0.3333, 0.107], ["Ga", 0.8333, 0.6667, 0.107], ["Ga", 0.8333, 0.1667, 0.107], ["N", 0.1667, 0.6667, 0.1202], ["N", 0.3333, 1.0, 0.1202], ["N", 0.1667, 0.1667, 0.1202], ["N", 0.3333, 0.5, 0.1202], ["N", 0.5, 0.8333, 0.1202], ["N", 0.5, 0.3333, 0.1202], ["N", 0.6667, 0.6667, 0.1202], ["N", 0.8333, 1.0, 0.1202], ["N", 0.6667, 0.1667, 0.1202], ["N", 0.8333, 0.5, 0.1202], ["N", 0.0, 0.8333, 0.1202], ["N", 1.0, 0.3333, 0.1202], ["Ga", 0.1667, 0.6667, 0.1605], ["Ga", 0.3333, 1.0, 0.1605], ["Ga", 0.1667, 0.1667, 0.1605], ["Ga", 0.3333, 0.5, 0.1605], ["Ga", 0.5, 0.8333, 0.1605], ["Ga", 0.5, 0.3333, 0.1605], ["Ga", 0.6667, 0.6667, 0.1605], ["Ga", 0.8333, 1.0, 0.1605], ["Ga", 0.6667, 0.1667, 0.1605], ["Ga", 0.8333, 0.5, 0.1605], ["Ga", 0.0, 0.8333, 0.1605], ["Ga", 1.0, 0.3333, 0.1605], ["N", 0.0, 0.5, 0.1737], ["N", 0.1667, 0.8333, 0.1737], ["N", 0.0, 0.0, 0.1737], ["N", 0.1667, 0.3333, 0.1737], ["N", 0.3333, 0.6667, 0.1737], ["N", 0.3333, 0.1667, 0.1737], ["N", 0.5, 0.5, 0.1737], ["N", 0.6667, 0.8333, 0.1737], ["N", 0.5, 0.0, 0.1737], ["N", 0.6667, 0.3333, 0.1737], ["N", 0.8333, 0.6667, 0.1737], ["N", 0.8333, 0.1667, 0.1737], ["Ga", 0.0, 0.5, 0.2141], ["Ga", 0.1667, 0.8333, 0.2141], ["Ga", 0.0, 0.0, 0.2141], ["Ga", 0.1667, 0.3333, 0.2141], ["Ga", 0.3333, 0.6667, 0.2141], ["Ga", 0.3333, 0.1667, 0.2141], ["Ga", 0.5, 0.5, 0.2141], ["Ga", 0.6667, 0.8333, 0.2141], ["Ga", 0.5, 0.0, 0.2141], ["Ga", 0.6667, 0.3333, 0.2141], ["Ga", 0.8333, 0.6667, 0.2141], ["Ga", 0.8333, 0.1667, 0.2141], ["N", 0.1667, 0.6667, 0.2273], ["N", 0.3333, 1.0, 0.2273], ["N", 0.1667, 0.1667, 0.2273], ["N", 0.3333, 0.5, 0.2273], ["N", 0.5, 0.8333, 0.2273], ["N", 0.5, 0.3333, 0.2273], ["N", 0.6667, 0.6667, 0.2273], ["N", 0.8333, 1.0, 0.2273], ["N", 0.6667, 0.1667, 0.2273], ["N", 0.8333, 0.5, 0.2273], ["N", 0.0, 0.8333, 0.2273], ["N", 1.0, 0.3333, 0.2273], ["H", 0.3333, 1.0, 0.2483], ["H", 0.1667, 0.1667, 0.2483], ["H", 0.3333, 0.5, 0.2483], ["H", 0.5, 0.8333, 0.2483], ["H", 0.6667, 0.6667, 0.2483], ["H", 0.6667, 0.1667, 0.2483], ["H", 0.8333, 0.5, 0.2483], ["H", 0.0, 0.8333, 0.2483], ["H", 1.0, 0.3333, 0.2483], ["O", 0.4234, 0.9832, 0.849], ["Hf", 0.1972, 0.7912, 0.762], ["O", 0.5551, 0.0988, 0.8993], ["O", 0.1645, 0.8228, 0.9648], ["O", 0.2022, 0.3319, 0.9619], ["O", 0.6952, 0.8456, 0.643], ["O", 0.8553, 0.8389, 0.9202], ["B", 0.7039, 0.4803, 0.6252], ["O", 0.7505, 0.6739, 0.6946], ["O", 0.199, 0.3327, 0.815], ["Hf", 0.0161, 0.3406, 0.9043], ["B", 0.064, 0.7071, 0.9078], ["B", 0.4455, 0.1211, 0.9007], ["O", 0.8898, 0.3722, 0.9257], ["O", 0.0301, 0.445, 0.7174], ["O", 0.3938, 0.6477, 0.6151], ["B", 0.8529, 0.6891, 0.7124], ["O", 0.8081, 0.1124, 0.9646], ["O", 0.3076, 0.2805, 0.8533], ["O", 0.1087, 0.3094, 0.8592], ["Hf", 0.8361, 0.3905, 0.7204], ["B", 0.8413, 0.2557, 0.6683], ["B", 0.0072, 0.4416, 0.6387], ["B", 0.1516, 0.57, 0.7196], ["O", 0.6464, 0.9533, 0.6066], ["O", 0.6107, 0.7821, 0.7738], ["O", 0.9477, 0.6866, 0.9198], ["B", 0.1936, 0.6341, 0.6696], ["O", 0.913, 0.9881, 0.6962], ["B", 0.0315, 0.3728, 0.8512], ["O", 0.0944, 0.8339, 0.6162], ["O", 0.3567, 0.8711, 0.6099], ["O", 0.2728, 0.9012, 0.7283], ["O", 0.7808, 0.6183, 0.616], ["O", 0.2259, 0.6503, 0.6973], ["O", 0.1939, 0.6216, 0.7458], ["B", 0.2144, 0.7477, 0.9526], ["B", 0.6015, 0.4863, 0.7954], ["B", 0.3321, 0.245, 0.8796], ["O", 0.551, 0.563, 0.963], ["B", 0.7542, 0.848, 0.7736], ["B", 0.0294, 0.8886, 0.6295], ["B", 0.8738, 0.7421, 0.9319], ["O", 0.7317, 0.3527, 0.9618], ["O", 0.4669, 0.8521, 0.9005], ["O", 0.8842, 0.1867, 0.8217], ["Hf", 0.9943, 0.156, 0.794], ["B", 0.2615, 0.0645, 0.6857], ["O", 0.0957, 0.6993, 0.8804], ["B", 0.4842, 0.9505, 0.7901], ["B", 0.3894, 0.0185, 0.7203], ["O", 0.7046, 0.0084, 0.9094], ["B", 0.0074, 0.9464, 0.7033], ["O", 0.017, 0.0243, 0.9612], ["O", 0.483, 0.8786, 0.8135], ["O", 0.5162, 0.0675, 0.7328], ["O", 0.639, 0.4814, 0.6502], ["O", 0.3946, 0.31, 0.6553], ["B", 0.9151, 0.7519, 0.7834], ["B", 0.6707, 0.6822, 0.9598], ["B", 0.0513, 0.1378, 0.6292], ["O", 0.9669, 0.8208, 0.7165], ["O", 0.9463, 0.8323, 0.6518], ["O", 0.2995, 0.7377, 0.847], ["O", 0.0563, 0.854, 0.779], ["O", 0.808, 0.7572, 0.7723], ["B", 0.8001, 0.5904, 0.8244], ["O", 0.2041, 0.5099, 0.9003], ["B", 0.5381, 0.105, 0.8398], ["O", 0.6645, 0.5522, 0.8202], ["O", 0.0052, 0.1647, 0.9184], ["O", 0.8983, 0.3059, 0.6427], ["B", 0.6147, 0.8971, 0.633], ["O", 0.7602, 0.3053, 0.8103], ["B", 0.5768, 0.9875, 0.9037], ["O", 0.8507, 0.5766, 0.7249], ["O", 0.3527, 0.1705, 0.6146], ["B", 0.387, 0.0793, 0.9506], ["B", 0.9256, 0.0858, 0.677], ["B", 0.6296, 0.2895, 0.8074], ["O", 0.8003, 0.6782, 0.9575], ["O", 0.5045, 0.8867, 0.6476], ["O", 0.0588, 0.3236, 0.7715], ["O", 0.6062, 0.3689, 0.7887], ["O", 0.4688, 0.0365, 0.962], ["O", 0.4255, 0.195, 0.8802], ["B", 0.101, 0.936, 0.8069], ["B", 0.3716, 0.8317, 0.6363], ["O", 0.4801, 0.5649, 0.6542], ["Hf", 0.2865, 0.7025, 0.8899], ["O", 0.8387, 0.1398, 0.6798], ["O", 0.541, 0.5362, 0.7785], ["O", 0.3579, 0.9272, 0.7812], ["O", 0.7374, 0.2406, 0.7475], ["B", 0.4017, 0.8647, 0.8361], ["O", 0.9842, 0.5062, 0.9646], ["O", 0.2968, 0.6988, 0.9616], ["O", 0.3522, 0.0704, 0.9226], ["O", 0.1258, 0.8685, 0.8268], ["O", 0.9302, 0.3527, 0.869], ["O", 0.3838, 0.0927, 0.698], ["O", 0.1388, 0.6549, 0.7962], ["O", 0.464, 0.4711, 0.6141], ["O", 0.8668, 0.5856, 0.8467], ["O", 0.7836, 0.3187, 0.6832], ["B", 0.3387, 0.1836, 0.6415], ["O", 0.1044, 0.2555, 0.6144], ["O", 0.3241, 0.1463, 0.9641], ["O", 0.6682, 0.1215, 0.8435], ["O", 0.6041, 0.0496, 0.7774], ["O", 0.0246, 0.0086, 0.616], ["O", 0.6804, 0.3621, 0.614], ["O", 0.5184, 0.1913, 0.8224], ["O", 0.688, 0.8152, 0.9628], ["B", 0.2106, 0.3082, 0.8426], ["Hf", 0.1803, 0.4925, 0.7928], ["B", 0.7729, 0.2054, 0.8256], ["O", 0.0901, 0.0492, 0.8067], ["B", 0.4923, 0.4404, 0.6472], ["B", 0.6171, 0.118, 0.7525], ["Hf", 0.18, 0.1822, 0.9395], ["O", 0.0215, 0.1282, 0.6563], ["O", 0.8404, 0.9869, 0.7756], ["B", 0.4381, 0.5694, 0.6272], ["Hf", 0.831, 1.0, 0.9369], ["O", 0.0782, 0.4769, 0.8316], ["O", 0.0316, 0.5087, 0.6147], ["O", 0.2566, 0.0674, 0.6573], ["Hf", 0.0696, 0.6691, 0.8352], ["O", 0.0889, 0.5049, 0.6615], ["O", 0.2738, 0.2583, 0.9028], ["O", 0.1464, 0.0359, 0.7006], ["O", 0.3794, 0.6097, 0.785], ["B", 0.864, 0.4092, 0.9514], ["O", 0.1835, 0.7332, 0.9231], ["B", 0.5121, 0.6441, 0.7794], ["O", 0.2584, 0.7435, 0.6517], ["O", 0.8968, 0.6497, 0.8017], ["Hf", 0.7435, 0.7079, 0.6558]]}, "definitions": "The barrier for holes is the channel's valence edge less the insulator's, and that for electrons is the insulator's conduction edge less the channel's. By our own rule, the glass's valence edge passes over one filled level for every 20 anions, which in oxides usually puts it 0.2 to 0.7 eV under the highest, and with nitrogen can put it further. Its conduction edge passes over up to as many empty levels that are spread over fewer than ten atoms.", "run_times": ["r²SCAN and HSE06 on the channel's crystal (4 atoms): 11 s on 16 vCPUs (Intel Xeon).", "melt, quench and vibrations of the glass with PET-MAD, 6 runs (117 atoms): 2,475 to 3,810 s each on 4 vCPUs (AMD EPYC).", "r²SCAN relaxation of the glass in the DFT code, 6 runs (117 atoms): 193 to 796 s each on 16 vCPUs (AMD EPYC).", "levels of the glass in the DFT code, once with HSE06 and twice with dielectric-dependent PBE0, 6 runs (117 atoms): 282 to 565 s each on 16 vCPUs (AMD EPYC, Intel Xeon).", "melt and quench of the insulator on the channel with PET-MAD, 10 runs (307 atoms): 824 to 2,450 s each on 16 vCPUs (AMD EPYC, Intel Xeon).", "r²SCAN relaxation of the stack in the DFT code, 10 runs (397 atoms): 597 to 1,536 s each on 16 vCPUs (Intel Xeon)."]}